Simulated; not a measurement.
{"step": "AlH(CH3)* → AlH* + CH3*", "face": "Al₃Sc(111)", "about": "Part of a network of reactions for the thermal atomic layer deposition of Al3Sc on itself. The slab was cut from the crystal at rev-vdW-DF2's lattice (a = 4.094 Å), and is 7.3 Å thick, with its lowest 50% of atoms held and Al and Sc outermost. In rev-vdW-DF2 it had the lowest surface energy of 9 endings of 5 low-index faces that aren't polar, each in its smallest cell, at chemical potentials midway between those of the film's equilibria with its two neighbouring solids. In rev-vdW-DF2's tests of this slab with Cl, CO and an adatom, a finer k-mesh than the energies' moved an energy of adsorption by up to 0.03 eV (2.3%), a wider cell (where the site was the same) by 0.04 eV (2.8%), and more held layers by 0.11 eV (7.6%), where the percentages are of those energies' mean size.", "method": "Plane-wave PAW DFT in our DFT code. rev-vdW-DF2 made the structures and vibrations, from starts that learned potentials proposed, and r²SCAN+rVV10, optB88-vdW and RPBE are single points on those structures. optB88-vdW is close kin to rev-vdW-DF2, so their agreement shows little, and RPBE has no dispersion, so it binds large fragments too weakly. A star marks what is adsorbed. Each fragment is alone in its cell on a clean face, where a film that grows is crowded and rough. Energies are electronic, with no zero-point energy unless they say so. The slab is Al48Sc16, with its lowest 32 atoms held, in a cell of 1.16 nm² by 25 Å, with a dipole correction. Its k-mesh is 2×2 shifted for structures and 3×3 shifted for energies, which are extrapolated from a Gaussian smearing of 0.2 eV. Each energy had a search for lower electronic states. rev-vdW-DF2's also tested for a magnet, and the other methods have spin only where it found one. Wavenumbers are with the slab held still, so by the reduced mass the stretch of a bond to one of its atoms is too low, by up to about half where that atom is much the lighter. Reactants and products are each at their lowest found, and apart, from runs that aren't among those timed here. Atoms count as bonded within 1.22 times the sum of their covalent radii plus 0.1 Å, and hollows of different stacking aren't told apart.", "search": "The learned potential PET-MAD began 18 scans and 40 guesses with the bonds half made, and refined the lowest, which it also tried at 24 other places. Another learned potential climbed from 32 copies of the lowest tops. DFT tried 4 of the lowest paths, and a lower one may exist. Moves between sites and conformers are taken to be faster than the step. One calculator jumped between all these structures, which is the likely cause of any warning on its trajectory's energy.", "known_errors": ["Against 15 barriers of small molecules on Ru, Rh, Ir and NiAl, derived from measurements (three are those of functionals that match molecular beams, one of them RPBE), the mean absolute error was 0.41 eV (46% of the mean size) in rev-vdW-DF2, 0.50 (55%) in r²SCAN+rVV10, 0.35 (39%) in optB88-vdW and 0.16 (18%) in RPBE. On average rev-vdW-DF2 put the 7 from the gas 0.56 eV (77%) too low, the 5 splittings on the surface 0.29 eV (31%) too low and the 3 recombinations 0.28 eV (22%) too high. In rev-vdW-DF2, 29 differences between them of over 0.2 eV (0.87 on average) were 58% off, and 86% had the right sign. So rev-vdW-DF2 missed our pass mark (0.2 eV and 25%, with differences under 50% off and 85% right in sign). RPBE met it. Trends between faces are barely tested. No measured case had a halogen, a precursor or a large ligand, or was on Mo or a silicide.", "In all 26 whole reactions that were checked against tabulated enthalpies (of metal halides, carbonyls and RuO₄), all four methods put the way from the gaseous precursor to the film too far uphill, by a mean 1.6 to 1.9 eV a molecule (47% to 57% of the mean size). Their spread doesn't show this error, and how it's shared among the steps is unknown.", "A random 162 steps were searched again on PET-MAD alone, about three times as hard and from another seed. In rev-vdW-DF2 its top was over 0.1 eV lower (about 14% of a typical barrier) in 24, and that much higher in 11. Only 10 of the lower ones were converged saddles that lead to the products, and those were at most 0.5 eV lower.", "As a test of the program alone, VASP made r²SCAN+rVV10 single points on the same structures for 1099 steps of smaller fragments without spin. Its barriers differed from our DFT code's by a mean 0.004 eV (0.6% of their mean size), and by at most 0.03."], "outcome": "The top is a saddle that was converged on DFT's forces, with a negative curvature along its mode. DFT relaxations from its two sides gave the structures before and after it. Those could stop at 0.05 eV/Å, so either may be a shelf and no true minimum.", "top_above_the_reactants_eV": {"rev-vdW-DF2": 1.28, "r²SCAN+rVV10": 1.24, "optB88-vdW": 1.31, "RPBE": 1.42, "range": "0.18 eV, 14% of their mean size (0.07 eV without RPBE)"}, "reaction_energy_eV": {"rev-vdW-DF2": 0.48, "r²SCAN+rVV10": 0.4, "optB88-vdW": 0.49, "RPBE": 0.64, "range": "0.24 eV, 48% of their mean size (0.09 eV without RPBE)", "signs": "agree"}, "rates": {"about": "By transition-state theory, at kT/h over the highest in free energy of the top and the two sides, with no tunnelling, diffusion or count of equivalent paths. Where two fragments meet, a constant is per site, and is to be multiplied by both coverages. The adsorbate's atoms vibrate harmonically on a rigid slab, with imaginary modes and those under 50 cm⁻¹ raised to that, which understates the entropy of what is loosely bound.", "°C": [200, 300, 400], "forward": {"rev-vdW-DF2_zero_point_change_to_the_top_eV": -0.05, "rev-vdW-DF2_prefactor_over_the_top_at_300_°C_per_s": "8.9e+11", "log10_rate_constant_per_s": {"rev-vdW-DF2": [-1.2, 1.1, 2.7], "r²SCAN+rVV10": [-0.8, 1.5, 3.0], "optB88-vdW": [-1.5, 0.9, 2.5], "RPBE": [-2.7, -0.1, 1.7], "range": [1.9, 1.6, 1.3], "range_without_RPBE": [0.7, 0.6, 0.5]}}, "backward": {"rev-vdW-DF2_zero_point_change_to_the_top_eV": -0.02, "rev-vdW-DF2_prefactor_over_the_top_at_300_°C_per_s": "4.9e+12", "log10_rate_constant_per_s": {"rev-vdW-DF2": [4.3, 5.8, 6.8], "r²SCAN+rVV10": [3.8, 5.4, 6.5], "optB88-vdW": [4.1, 5.6, 6.7], "RPBE": [4.5, 6.0, 7.0], "range": [0.7, 0.6, 0.5], "range_without_RPBE": [0.5, 0.4, 0.3]}}}, "in_rev-vdW-DF2": {"apart": {"AlH(CH3)*": "Al to 2 Al and 1 Sc; H to 1 Sc", "AlH*": "Al to 3 Al", "CH3*": "C to 1 Al and 1 Sc; H to 1 Sc"}, "along_the_path": {"before": {"eV_against_the_top_on_the_structures_mesh": -0.89, "parting_Al1–C2_Å": 2.01, "bonded": "Al to 2 Al and 1 Sc; C to 1 Sc"}, "top": {"eV_against_the_top_on_the_structures_mesh": 0.0, "parting_Al1–C2_Å": 2.21, "bonded": "Al to 3 Al; C to 1 Al"}, "after": {"eV_against_the_top_on_the_structures_mesh": -0.29, "parting_Al1–C2_Å": 3.81, "bonded": "Al to 2 Al and 1 Sc; C to 1 Al and 1 Sc; H to 1 Sc"}}, "at_the_top": {"bonds_to_the_slab_Å": {"Al1–Al(s)": [2.54, 2.66, 2.68], "C2–Al(s)": [2.34]}, "own_bonds_Å": {"Al1–C2": 2.21, "C2–H3": 1.11, "C2–H4": 1.1, "C2–H5": 1.11, "Al1–H6": 1.59}, "bader_charge_e": "not given, as its basins were doubtful", "work_function_eV": {"clean": 4.43, "with_it": 4.28}, "largest_move_of_a_slab_atom_Å": 0.29, "wavenumbers_cm-1": "49i 105 134 159 262 271 345 365 530 608 632 1225 1328 1396 1841 2797 2881 2923", "structure_Å": "Al1 0.00 0.00 1.79; C2 2.15 -0.42 2.08; H3 1.72 -0.36 3.10; H4 2.74 -1.35 2.13; H5 2.88 0.42 2.08; H6 -0.56 0.09 3.28; Al(s) -0.01 1.60 -0.19; Al(s) 1.53 -1.26 -0.01; Al(s) -1.46 -1.17 -0.10"}}, "run_times": ["a search for a fragment's poses with the learned potential PET-MAD (70 atoms): 200 s on 16 vCPUs (AMD EPYC).", "a search for a step's saddles with the learned potential PET-MAD (70 atoms): 768 s on 16 vCPUs (AMD EPYC).", "rev-vdW-DF2 search for a saddle and its ends in our DFT code, with the learned potential PET-MAD choosing the steps, 2 runs (70 atoms): 417 to 596 s each on 16 vCPUs (AMD EPYC).", "rev-vdW-DF2 relaxation of a slab in our DFT code (64 atoms): 17 s on 16 vCPUs (AMD EPYC).", "rev-vdW-DF2 single point on a slab in our DFT code, with a search for lower electronic states, 3 runs (64 to 70 atoms): 14 to 172 s each on 16 vCPUs (AMD EPYC).", "r²SCAN+rVV10 single point on a slab in our DFT code, with a search for lower electronic states, 2 runs (64 to 70 atoms): 59 to 149 s each on 16 vCPUs (AMD EPYC).", "optB88-vdW single point on a slab in our DFT code, with a search for lower electronic states, 2 runs (64 to 70 atoms): 23 to 43 s each on 16 vCPUs (AMD EPYC).", "RPBE single point on a slab in our DFT code, with a search for lower electronic states, 2 runs (64 to 70 atoms): 12 to 39 s each on 16 vCPUs (AMD EPYC).", "searches for saddles and their ends with a learned potential, and not DFT (70 atoms): 35 s on one shared H100.", "rev-vdW-DF2 force constants of an adsorbate by finite differences in our DFT code (70 atoms): 437 s on 16 vCPUs (AMD EPYC)."]}